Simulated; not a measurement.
{"formula": "Cd2OSe", "space_group": "I-42d", "property": "point defect", "of": {"defect": "In on Cd's site"}, "method": {"name": "HSE06 supercell at one k-point, with the atoms held where r²SCAN left them after a search in PBEsol, and corrected for its size", "program": "VASP 6.6.1, with our DFT code for the band gap and the permittivities, and pydefect 0.10.1 for the correction", "known_error": "Twenty donors' levels were 0.13 eV from measured ones on average, but the eight deeper than 0.1 eV were 0.3 off and the worst 1.2."}, "notes": ["Only the nearest neighbours are listed, so longer bonds may be left out.", "A shallow level's depth isn't the hybrid's own, since the model takes its mass and permittivity from the study in r²SCAN.", "The remaining notes are on the crystal's structure and ground state.", "The gap of an oxide of Zn, Cd, In or tetravalent Sn in r²SCAN is often half the real one."], "caution": "Some of these results are doubtful; see the notes after them.", "structure": {"cell": {"a": 5.609, "c": 10.962}, "sites": [["Cd", "8d", 0.1815, 0.25, 0.125], ["O", "4a", 0, 0, 0], ["Se", "4b", 0, 0, 0.5]], "relaxed_in": "r²SCAN", "starting_structure": "a calculated one from the Alexandria database"}, "values": {"host_band_gap_eV": 0.84, "stable_charges": [1, 0], "further_charges_may_be_stable": true, "transition_levels": [{"charges": "+1/0", "above_valence_band_eV": 0.84, "below_conduction_band_eV": 0.0, "kind": "shallow donor"}]}, "ground_state": {"method": "r²SCAN", "program": "our DFT code", "energy_above_hull_meV_per_atom": 84, "magnetic_order": "none"}, "notes_on_the_results": {"notes": ["Charges from +1 to −1 were calculated, in a supercell of 48 atoms whose images lie 10.4 Å apart. There, at one mean-value k-point, away from Γ, VASP relaxed ten defect structures with PBEsol, and then, with r²SCAN, the best at each charge that the defect held. A relaxation stops, often at its first step in the second functional, once it is predicted to gain under 4 meV more in the first or 8 meV in the second, and that gain is counted. One that runs out of steps may have up to 50 meV left. The size correction (after Kumagai and Oba) uses a static permittivity of 12.2 to 12.7 by axis, from our DFT code's perturbation theory with r²SCAN. That functional gives this crystal a direct gap of only 0.29 eV, so the permittivity is a rough one, from a coarse k-mesh that avoids the points of high symmetry.", "VASP then ran HSE06 on two of the defect's structures and on the perfect cell, with the atoms held. Those are the states that were stable in r²SCAN or might become so, and the hybrid hasn't tested any other charge. The valence-band top is the perfect cell's highest level, moved by r²SCAN's step from its k-point to the true top, and the gap of 0.8 eV is HSE06's by our DFT code.", "As the Fermi level rises through the gap, the defect's charge goes from +1 to 0. (+1/0) is shallow: no deeper state of its electron was found, and a hydrogen-like model with a calculated band mass of 0.092 free-electron masses binds it by under 0.01 eV. No negative state was found to be stable in the gap.", "Counting from the valence-band top, the study from r²SCAN's energies, in the same gap, has (+1/0) shallow, under 0.01 eV from the conduction-band bottom by a hydrogen-like model.", "At a charge of +1, it has 2 O at 2.10 Å and 2 Se at 2.60 Å, where Cd had 2 O at 2.21 Å and 2 Se at 2.65 Å.", "In HSE06 some of the charge is in a band at a charge of 0, so that state is left out.", "At a charge of −1 the extra electrons spread widely from each of the search's usual starting structures that settled in PBEsol, whose conduction band lies too low. So four distorted starting structures were relaxed again at a k-point where that band lies 0.90 eV higher. None gave a settled structure with those electrons localised in the gap. A DX centre isn't ruled out.", "These further numbers aren't settled. A state at a charge of 0 isn't counted, since some of the charge is in a band. If it is counted, then by HSE06's own states, at +1 and 0, (+1/0) lies 0.94 eV inside the conduction band. The energy of so spread an electron depends on the cell. At its one k-point, the perfect crystal's lowest empty level lies 1.29 eV above the conduction-band bottom, and the electron gains up to 0.13 eV by exchange with itself."]}, "run_times": {"this_property": ["Our DFT code, r²SCAN single point (8 atoms, 75 k-points): 8 s on 4 vCPUs (Intel Xeon Platinum 8375C).", "Our DFT code, HSE06 single point (8 atoms, 5×5×5 k-mesh): 34 s on 16 vCPUs (AMD EPYC).", "Our DFT code, HSE06 single point with band energies (8 atoms, 5×5×5 k-mesh, bands at 3 k-points): 47 s on 16 vCPUs (AMD EPYC).", "Our DFT code, r²SCAN single point with band energies (8 atoms, 5×5×5 k-mesh, bands at 4 k-points): 7 s on 4 vCPUs (AMD EPYC).", "Our DFT code, r²SCAN DFPT permittivity and Born charges with their ground state (8 atoms, 75 k-points): 7.1 min on 4 vCPUs (Intel Xeon 6975P-C).", "Our DFT code, r²SCAN DFPT Γ-point phonons with their ground state (8 atoms, 75 k-points): 57 min on 4 vCPUs (Intel Xeon Platinum 8375C).", "pydefect, finite-size charge corrections, 10 runs: 2 to 3 s each on 4 vCPUs, summing to 24 s.", "Its runs, timed or not, include those on the perfect crystal, and the semilocal search for the defect's structures."]}}